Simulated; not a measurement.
{"formula": "CaLaRh2Al", "space_group": "Imm2", "property": "relaxed structure and formation energy", "method": {"name": "r²SCAN", "program": "dft", "known_error": "On alloys and other crystals with few anions or none in our tests, it missed measured formation enthalpies by 0.05 eV per atom and volumes by 1.5% on average. Its competing phases and elements may have used any of our builds. Put on one zero, their energies agreed within 0.13 meV per atom in nine of ten, but about one magnetic run in fifty ended in another state."}, "notes": ["A learned potential took the relaxation's first steps, and DFT finished it. No distortion of lower symmetry was looked for, except any that an order of spins or orbitals brings, so the crystal may be unstable against one.", "The hull is built from a list of measured and predicted phases of these elements, in the same method. Most of those were relaxed by a learned potential and then loosely by DFT, which in a few left the potential's cell as it was.", "In our tests the cohesive energies of 22 transition metals missed by 0.4 eV per atom on average, and a compound carries its elements' errors in proportion.", "The states at the Fermi level are averaged over about 0.1 eV.", "The formation energy is relative to fcc Ca, double hcp La, fcc Rh and fcc Al.", "Our list of phases has no other structure of this formula, so none was compared."], "values": {"formation_energy_eV_per_atom": -0.781, "energy_above_hull_meV_per_atom": 12, "cohesive_energy_eV_per_atom": 4.88, "band_gap_eV": 0.0, "states_at_fermi_level_per_eV_per_atom": 0.49, "unenhanced_sommerfeld_coefficient_mJ_per_K2_per_mol_of_atoms": 1.16, "density_g_per_cm3": 6.38, "volume_Å3_per_atom": 21.44, "magnetic_order": "none", "dimensions_of_bonding": 3, "is_polar": true, "nearest_neighbours_Å": {"Rh–Al": 2.5, "La–Rh": 3.01, "Ca–Rh": 3.05}, "neighbours": {"Ca": "6 Rh (2 at 3.05 and 4 at 3.10 Å), 4 Al (2 at 3.38 and 2 at 3.45 Å) and 5 La (1 at 3.51 and 4 at 3.71 Å)", "La": "6 Rh (4 at 3.01 and 2 at 3.18 Å), 4 Al (2 at 3.42 and 2 at 3.43 Å), 5 Ca (1 at 3.51 and 4 at 3.71 Å) and 2 La at 4.03 Å", "Rh": "2 Al at 2.50 Å (107° apart), 2 Rh at 2.96 Å, 3 La (2 at 3.01 and 1 at 3.18 Å) and 3 Ca (1 at 3.05 and 2 at 3.10 Å)", "Al": "4 Rh at 2.50 Å, 4 Ca (2 at 3.38 and 2 at 3.45 Å) and 4 La (2 at 3.42 and 2 at 3.43 Å) [distorted icosahedron]"}, "lowest_mixture_of_other_formulas": [{"formula": "RhAl", "space_group": "Pm-3m", "share_of_atoms": 0.4, "formation_energy_eV_per_atom": -1.167, "structure_is_from": "the Materials Project"}, {"formula": "Ca2LaRh", "space_group": "Cmcm", "share_of_atoms": 0.4, "formation_energy_eV_per_atom": -0.41, "structure_is_from": "Alexandria"}, {"formula": "LaRh", "space_group": "P6_3/mmc", "share_of_atoms": 0.2, "formation_energy_eV_per_atom": -0.812, "structure_is_from": "Alexandria"}], "energy_above_that_mixture_meV_per_atom": 12}, "structure": {"cell": {"a": 4.029, "b": 5.92, "c": 8.989}, "sites": [["Ca", "2a", 0, 0, 0], ["La", "2a", 0, 0, 0.3901], ["Rh", "4d", 0, 0.2499, 0.7032], ["Al", "2b", 0, 0.5, 0.1982]], "relaxed_in": "r²SCAN", "before_relaxation": {"source": "a guess, made by putting other elements into another crystal's structure, and relaxing or resizing it with learned potentials", "space_group": "Imm2", "cell": {"a": 4.003, "b": 5.944, "c": 8.975}, "sites": [["Ca", "2a", 0, 0, 0], ["La", "2a", 0, 0, 0.3927], ["Rh", "4d", 0, 0.2511, 0.7013], ["Al", "2b", 0, 0.5, 0.2008]]}}, "notes_on_the_results": {"notes": ["The relaxed crystal is itself among the listed phases, one built by analogy with a form of CaLaIr₂Al.", "No lower state came from starting with parallel spins."]}, "run_times": {"relaxation_and_ground_state": ["The learned potential PET-MAD, first guess at the structure, which DFT may not use (5 atoms): 14 s on 4 vCPUs (AMD EPYC).", "r²SCAN single point, 5 runs (5 atoms): from 8 s (288 k-points, light settings) to 20 s (864 k-points) on 4 vCPUs (AMD EPYC), summing to 73 s.", "r²SCAN relaxation (5 atoms, 432 k-points, 5 steps): 24 s on 4 vCPUs (AMD EPYC).", "r²SCAN single point with band energies (5 atoms, 576 k-points, bands at 323 k-points): 24 s on 4 vCPUs (AMD EPYC).", "Together these used 9.0 vCPU-minutes."]}}